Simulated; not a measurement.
{"fragment": "SiH3Cl", "formula": "SiH3Cl", "covered_by": "O*, 15 in the cell, or 12.1 a nm²", "face": "tetragonal MoSi₂(112)", "about": "Part of a network of reactions for the thermal atomic layer deposition of MoSi2 on itself. The slab was cut from the crystal at rev-vdW-DF2's lattice (a = 3.215, c = 7.867 Å), and is 8.3 Å thick, with its lowest 57% of atoms held and Si outermost. In rev-vdW-DF2 it had the lowest surface energy of 19 endings of 9 low-index faces that aren't polar, each in its smallest cell, at chemical potentials midway between those of the film's equilibria with its two neighbouring solids. In rev-vdW-DF2's tests of this slab with Cl, CO and an adatom, a finer k-mesh than the energies' moved an energy of adsorption by up to 0.02 eV (1.8%), a wider cell (where the site was the same) by 0.03 eV (2.3%), and more held layers by 0.09 eV (7.4%), where the percentages are of those energies' mean size. Its outer atoms shift off their symmetric places, in patterns that lie within 0.02 eV a cell of one another. The film is taken to be this form of the crystal, though it may grow in another, or be amorphous.", "method": "Plane-wave PAW DFT in our DFT code. rev-vdW-DF2 made the structures and vibrations, from starts that learned potentials proposed, and r²SCAN+rVV10, optB88-vdW and RPBE are single points on those structures. optB88-vdW is close kin to rev-vdW-DF2, so their agreement shows little. RPBE has no dispersion, so it binds large fragments too weakly, to the slab and to each other. A star marks what is adsorbed. Energies are electronic, with no zero-point energy unless they say so. PET-MAD ran with D3 dispersion. The slab is Mo24Si60, with its lowest 48 atoms held, in a cell of 1.24 nm² by 27.5 Å, with a dipole correction. Its k-mesh is 2×2 shifted for structures and 3×3 for energies, which are extrapolated from a Gaussian smearing of 0.2 eV. Each energy had a search for lower electronic states. rev-vdW-DF2's also tested for a magnet, and the other methods have spin only where it found one. In a bond or a structure the slab's atoms are marked (s) and the layer's (l), and z is from the slab's highest atom under the layer alone. Atoms count as bonded within 1.22 times the sum of their covalent radii plus 0.1 Å, and hollows of different stacking aren't told apart. Wavenumbers are with the slab held still, so by the reduced mass the stretch of a bond to one of its atoms is too low, by up to about half where that atom is much the lighter. The layer is held still too, so the stretch of a heavy atom's bond to one of its light atoms can be several times too low. The layer's copies are spectators, and whatever the equation names is added to them. Every structure has that same count, which stay whole on the slab but are arranged anew, and its energy is taken against the layer alone, as its own search arranged it, which needn't be the lowest way. What is added can squeeze the spectators into the rest of a small cell, which can cost more than on a wide face at this coverage. Only a metal atom that is added, bare or in a complex, may bond to spectators, and not if one of its ligands is their like. Any other bond to one counts as another species, and so as another step. Whether such a layer would form, or last at a process's temperature, isn't tested here.", "the_layer_alone_in_rev-vdW-DF2": {"copies_by_their_bonds": {"O to 2 Si": 9, "O to 1 Mo and 2 Si": 6}, "it_rebuilds_the_face": "It moves atoms of the slab by up to about 1.5 Å."}, "known_errors": ["Against 9 binding energies of H, O and small molecules on Ru, Rh and Ir, derived from measurements, the mean absolute error was 0.33 eV (29% of the mean size) in rev-vdW-DF2, 0.49 (43%) in r²SCAN+rVV10, 0.33 (29%) in optB88-vdW and 0.29 (25%) in RPBE. In rev-vdW-DF2, all of them were too strong. RPBE's error is mostly that of NH₃ and two alkanes, which it binds too weakly or not at all. In rev-vdW-DF2, 7 differences between them of over 0.2 eV (0.61 on average) were 25% off, and 100% had the right sign. So rev-vdW-DF2 missed our pass mark (0.2 eV and 25%, with differences under 50% off and 85% right in sign). Trends between faces are barely tested. No measured case had a halogen, a precursor or a large ligand, or was on Mo or a compound.", "That check is of clean faces. Among spectators only two values were checked, water's binding among O on Ru and CO's barrier to burning among O on Rh (with 0.44 of a layer, against the measured 0.5), and the mean absolute error was 0.18 eV (20% of the mean size) in rev-vdW-DF2, 0.33 (37%) in r²SCAN+rVV10, 0.18 (21%) in optB88-vdW and 0.27 (30%) in RPBE. These are too few for a pass.", "A lower arrangement may exist. A fragment that is no step's reactant has seldom had such a start.", "Of 161 random states and tops on covered faces, a search twice as long from another seed found one lower by over 0.1 eV for 29 (18%), by 1.12 eV at most, and only a higher one for 25. It found one for 1 of the 2 that had none.", "In 14 random cases with no spin in the narrower cells, VASP's r²SCAN+rVV10 gave the saddles' heights over their two ends within 0.008 eV of this program's on average (1.0% of their mean size), and 0.04 eV at worst."], "search": "The learned potential PET-MAD relaxed 56 starts, and then 32 changes to the lowest. The starts brought the free molecule down onto the layer or into a hole in it, or took its poses from the clean face, so a lower form may lie behind a barrier. Some were set aside, as it bonded to a spectator (4 starts); one of the slab's atoms left its site (1 start). Another learned potential relaxed the lowest again. DFT relaxed 6 of the proposed structures.", "reaction": "SiH3Cl(g) → SiH3Cl*", "its_energy_eV": {"covered": {"rev-vdW-DF2": -0.56, "r²SCAN+rVV10": -0.58, "optB88-vdW": -0.66, "RPBE": 0.08, "range": "0.74 eV, 157% of their mean size (0.10 eV without RPBE)", "signs": "differ, but only by RPBE's"}, "clean": {"rev-vdW-DF2": -0.34, "r²SCAN+rVV10": -0.35, "optB88-vdW": -0.4, "RPBE": 0.14}}, "rise_from_the_clean_face_eV": {"rev-vdW-DF2": -0.22, "r²SCAN+rVV10": -0.23, "optB88-vdW": -0.26, "RPBE": -0.05, "range": "0.21 eV, 111% of their mean size (0.04 eV without RPBE)", "signs": "agree"}, "in_rev-vdW-DF2": {"bonded": "Cl to 1 Si", "bonded_on_the_clean_face": "no bond to the slab", "bonds_to_the_slab_Å": {"Cl5–Si(s)": [2.52]}, "own_bonds_Å": {"Si1–H2": 1.48, "Si1–H3": 1.48, "Si1–H4": 1.48, "Si1–Cl5": 2.14}, "bader_charge_e": 0.09, "bader_charges_e": {"Si1": 2.67, "H2": -0.64, "H3": -0.62, "H4": -0.62, "Cl5": -0.7}, "work_function_eV": {"the_layer_alone": 5.82, "with_it": 4.96}, "wavenumbers_cm-1": "53 58 89 98 160 179 452 609 622 875 918 928 2198 2227 2248", "to_the_nearest_spectators_Å": ["Si1–O(l) 3.04", "Cl5–O(l) 3.06", "Cl5–O(l) 3.29"], "structure_Å": "Si1 0.00 0.00 3.57; H2 0.56 0.13 4.94; H3 -0.34 -1.40 3.24; H4 -1.07 0.98 3.31; Cl5 1.67 0.54 2.35; Si(s) 0.90 -0.42 0.16; O(l) -0.69 -0.14 0.62; O(l) 1.07 -1.97 0.71; O(l) 4.09 1.76 0.48"}, "notes": ["SiH3Cl* is bound differently on the clean face (no bond to the slab), so the two faces' values are of unlike states."], "notes_on_the_results": {"doubts": ["SiH3Cl*, with the layer, moves an atom of the slab by about 1.44 Å, so it doesn't simply lie on the face as that was cut."]}, "run_times": ["a search for a fragment's layers with the learned potential PET-MAD (105 atoms): 2,355 s on 16 vCPUs (AMD EPYC).", "anneals by molecular dynamics, and relaxations with a learned potential, and not DFT (99 atoms): 109 s on one shared H100.", "relaxations with a learned potential, and not DFT, 2 runs (99 to 104 atoms): 1 to 2 s each on one shared H100.", "rev-vdW-DF2 relaxation of a slab in our DFT code, 11 runs (99 to 104 atoms): 56 to 435 s each on 16 vCPUs (AMD EPYC, Intel Xeon).", "rev-vdW-DF2 single point on a slab in our DFT code, with a search for lower electronic states, 4 runs (99 to 104 atoms): 34 to 382 s each on 16 vCPUs (AMD EPYC).", "a search for a fragment's poses with the learned potential PET-MAD (89 atoms): 198 s on 16 vCPUs (AMD EPYC).", "a search for a fragment's poses among spectators with the learned potential PET-MAD (104 atoms): 589 s on 16 vCPUs (AMD EPYC).", "r²SCAN+rVV10 single point on a slab in our DFT code, with a search for lower electronic states, 2 runs (99 to 104 atoms): 184 to 264 s each on 16 vCPUs (AMD EPYC, Intel Xeon).", "optB88-vdW single point on a slab in our DFT code, with a search for lower electronic states, 2 runs (99 to 104 atoms): 73 to 80 s each on 16 vCPUs (AMD EPYC).", "RPBE single point on a slab in our DFT code, with a search for lower electronic states, 2 runs (99 to 104 atoms): 50 to 72 s each on 16 vCPUs (AMD EPYC, Intel Xeon).", "rev-vdW-DF2 force constants of an adsorbate by finite differences in our DFT code (104 atoms): 637 s on 16 vCPUs (Intel Xeon)."]}